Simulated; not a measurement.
{"formula": "CaYO(BO3)", "space_group": "Pnma", "property": "effective masses", "method": {"name": "r²SCAN without spin–orbit coupling or phonons, as the bare bands' conductivity masses, averaged over each edge's carriers at 300 K", "program": "The DFT code and BoltzTraP2 26.3.1", "known_error": "In our tests against HSE06 with spin–orbit coupling, r²SCAN's mean masses were 8% off for the electrons of 12 semiconductors and 13% off for the holes of nine, which were mostly too light."}, "notes": ["A carrier's mass is the harmonic mean over directions.", "The distance to the next band is the least at one k-point, among the states within 0.1 eV of the edge.", "The remaining notes are on the crystal's structure and ground state.", "The gap in r²SCAN is typically 20 to 30% too narrow, by our tests."], "values": {"electron_mass_mₑ": 0.62, "electron_masses_by_direction_mₑ": {"along b": 0.42, "along c": 0.75, "along a": 0.87}, "electron_density_of_states_mass_mₑ": 0.63, "effective_density_of_conduction_states_at_300_K_per_cm3": 1.2e+19, "conduction_bottom_at": "Γ", "distance_to_the_next_conduction_band_eV": 0.26, "hole_mass_mₑ": 2.7, "hole_masses_by_direction_mₑ": {"along c": 1.4, "along a": 4.5, "along b": 7.4}, "hole_density_of_states_mass_mₑ": 3.1, "effective_density_of_valence_states_at_300_K_per_cm3": 1.4e+20, "valence_top_at": "Γ", "distance_to_the_next_valence_band_eV": 0.0}, "structure": {"cell": {"a": 10.445, "b": 3.58, "c": 9.599}, "sites": [["Ca", "4c", 0.0834, 0.25, 0.1698], ["Y", "4c", 0.1126, 0.25, 0.5875], ["B", "4c", 0.1997, 0.25, 0.8685], ["O", "4c", 0.0065, 0.25, 0.3856], ["O", "4c", 0.0676, 0.25, 0.8511], ["O", "4c", 0.2511, 0.25, 0.0006], ["O", "4c", 0.2761, 0.25, 0.7502]], "relaxed_in": "r²SCAN", "starting_structure": "a calculated one from the Materials Project"}, "ground_state": {"method": "r²SCAN", "program": "dft", "energy_above_hull_meV_per_atom": 0, "magnetic_order": "none"}, "run_times": {"this_property": ["r²SCAN single point with band energies, 6 runs (28 atoms, 32 k-points): from 11 s (bands at 35 k-points) to 37 s (bands at 172 k-points) on 16 vCPUs (AMD EPYC), summing to 2.3 min.", "BoltzTraP2, band interpolation and Boltzmann transport (28 atoms, 9 bands, 452 irreducible k-points): 11 s on 4 vCPUs (Intel Xeon).", "Together these used 38 vCPU-minutes."]}}